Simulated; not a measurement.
{"formula": "CaBi4O9", "space_group": "P2/c", "property": "point defect", "of": {"defect": "S on O's site", "site": ["O", "4g", 0.2694, 0.047, 0.9523]}, "method": {"name": "r²SCAN supercell at one k-point, searched from several starting structures in PBEsol, corrected for its size, and set against HSE06's band edges", "program": "VASP 6.6.1, with our DFT code for the band edges and the permittivity, and pydefect 0.10.1 for the correction", "known_error": "This sort of defect wasn't checked systematically, but donors' levels deeper than 0.1 eV were 0.4 eV from measured ones on average, and anion vacancies' 0.6 eV; formation energies were 0.5 eV off for Schottky and Frenkel pairs, nearly all in halides, and a like calculation of neutral oxygen vacancies was 0.8 eV off."}, "notes": ["The band edges are HSE06's, by our DFT code, 2.2 eV apart. Aligned by the mean electrostatic potential, HSE06's valence-band top lies 0.52 eV below r²SCAN's, and its conduction-band bottom 0.26 eV above r²SCAN's, whose gap is 1.41 eV with the supercell's settings. These values leave out spin–orbit coupling, which narrows the ground state's gap by 0.05 eV. Unless it is said below, a deep level stays put while those edges move, so its depth changes by that edge's shift.", "An electron that might trap itself beside it wasn't sought. Only the nearest neighbours are listed, so longer bonds may be left out.", "The remaining notes are on the crystal's structure and ground state.", "The gap in r²SCAN is typically 20 to 30% too narrow, by our tests."], "caution": "Some of these results are doubtful; see the notes after them.", "structure": {"cell": {"a": 8.248, "b": 5.712, "c": 11.406, "beta": 129.98}, "sites": [["Ca", "2e", 0, 0.2399, 0.25], ["Bi", "4g", 0.202, 0.2992, 0.0497], ["Bi", "4g", 0.3882, 0.2491, 0.8541], ["O", "2f", 0.5, 0.4274, 0.25], ["O", "4g", 0.1062, 0.4219, 0.6372], ["O", "4g", 0.1792, 0.0747, 0.1744], ["O", "4g", 0.2694, 0.047, 0.9523], ["O", "4g", 0.2896, 0.4846, 0.4449]], "relaxed_in": "r²SCAN", "starting_structure": "a calculated one from the Materials Project"}, "values": {"stable_charges": null, "transition_levels": null, "formation_energy_with_fermi_level_at_valence_band_top_eV": null, "formation_energy_with_fermi_level_in_mid_gap_eV": null}, "ground_state": {"method": "r²SCAN", "program": "our DFT code", "energy_above_hull_meV_per_atom": 26, "magnetic_order": "none"}, "notes_on_the_results": {"notes": ["Charges from +4 to −2 were calculated, in a supercell of 56 atoms whose images lie 10.0 Å apart. There, at one mean-value k-point, away from Γ, VASP relaxed 25 defect structures with PBEsol, and then, with r²SCAN, the best at each charge that the defect held. A relaxation stops, often at its first step in the second functional, once it is predicted to gain under 4 meV more in the first or 8 meV in the second, and that gain is counted. One that runs out of steps may have up to 50 meV left. The size correction (after Kumagai and Oba) uses a static permittivity of 21 to 30 by axis. Of three sites it is on the one that is lowest at a charge of 0, by 0.14 and 0.59 eV in PBEsol. Its other charges were started only there, and on another site its levels may differ. Of the five sites that O has, only three were calculated.", "The defect's levels aren't settled, since at a charge of +4 and 0 the whole cell rearranged. Started from the same rearrangement, the perfect supercell gains nothing that matters in PBEsol, so the rearrangement is the defect's own, and reaches too far for this cell.", "The study goes on without counting those runs of the defect, so none of the numbers below is settled. That leaves no calculated state at a charge of +4, though one there may be stable. It may lie far lower, so any formation energy below may be far too high, and any charge beyond those that were calculated is a guess. As the Fermi level rises through the gap, the defect's charge goes from +3 to +1, then −2. (+3/+1) lies 0.03 eV above the valence-band top and 2.16 eV below the conduction-band bottom. It takes more than one electron at once (negative U), and there the charge +2 lies 0.69 eV higher. (+1/−2) isn't settled: at a charge of 0, a state that holds its electron may be missing. Whatever that state's energy, the charges +1 and −1 cross 2.07 eV above the valence-band top and 0.13 eV below the conduction-band bottom, so the donor level is at least that deep. The charge of −2 may not be stable at all, since the state at a charge of 0 may lie lower.", "At a charge of +1, with one unpaired electron and 75% of the atoms' spin on one S and two O, it has 2 O at 1.51 Å, where O had 2 Bi at 2.10 to 2.23 Å and 1 Ca at 2.52 Å (of which 1 Ca is now 2.87 Å away and 2 Bi are now 2.81 to 3.06 Å away), and lies 0.6 Å off the site, and one O atom has moved 1.5 Å towards the defect's site. At a charge of −2, it has 3 Bi at 2.43 to 2.87 Å, 1 Ca at 2.72 Å and 2 O at 2.81 to 2.93 Å, where O had 3 Bi at 2.10 to 2.77 Å, 1 Ca at 2.52 Å and 2 O at 2.84 to 3.05 Å, and one O atom has moved 0.8 Å off its site. At a charge of +3, with one unpaired electron and 63% of the atoms' spin on one S and one O, it has 1 O at 1.56 Å, where O had 2 Bi at 2.10 to 2.23 Å and 1 Ca at 2.52 Å (of which 1 Ca is now 2.75 Å away and 2 Bi are now 2.48 to 3.11 Å away), and lies 0.3 Å off the site, and one O atom has moved 1.4 Å towards the defect's site.", "Formation energy, not settled: 8.79 eV with the Fermi level in mid-gap (7.63 eV at the valence-band top and 8.62 eV at the conduction-band bottom), with chemical potentials, counted from the elements at 0 K, of −7.32 eV for S and −0.04 eV for O, in equilibrium with solid Bi₄O₇ from the Materials Project, solid BiO₂ from the Materials Project, solid Ca₂Bi₂O₇ (structure by analogy) and solid CaSO₄ from the Materials Project. By these energies the crystal can't form from O₂ at 1000 K and 1 bar (−1.10 eV for O), so, of the growths that its competing phases allow, the one that needs the least of that gas is taken, whether or not it is the best. These energies put the crystal 26 meV per atom above its competing phases of other formulas, which is within the functional's error, so it is taken as level with them, which narrows the chemical potentials' range or fixes them.", "At a charge of +4 and 0 at least one starting structure didn't settle, or rearranged the whole cell, and is left out. That near the valence-band top, and at so high a charge, (+3/+1) may not lie in the gap at all, given the error of the correction for the cell's size.", "These further numbers aren't settled. States at a charge of +4 and 0 aren't counted, since the whole cell rearranged. If they are counted, then by r²SCAN's own states, at +4, +3, +2, +1, 0, −1 and −2, (+1/0) lies 0.79 eV inside the valence band, and (+4/0) lies 0.31 eV above the valence-band top. The formation energy in mid-gap is then 6.90 eV, under the conditions of growth that favour the defect most."]}, "run_times": {"this_property": ["Our DFT code, r²SCAN single point (28 atoms, 24 k-points): 11 s on 4 vCPUs (Intel Xeon 6975P-C).", "Our DFT code, HSE06 single point with band energies (28 atoms, 48 k-points, bands at 2 k-points): 2.9 min on 32 vCPUs (AMD EPYC).", "Our DFT code, r²SCAN single point with band energies (28 atoms, 48 k-points, bands at 4 k-points): 22 s on 4 vCPUs (AMD EPYC 9R14).", "Our DFT code, r²SCAN DFPT Γ-point phonons, permittivity and Born charges with their ground state (28 atoms, 48 k-points, further k-points of its own for the field's response): 8 s on one H100 GPU.", "pydefect, finite-size charge corrections, 25 runs: 2 to 3 s each on 4 vCPUs, summing to 53 s.", "Its runs, timed or not, include those on the perfect crystal, and any on an element, but not those behind its hull of competing phases."]}}